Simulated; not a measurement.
{"formula": "La10Sb3Te3", "space_group": "P-62m", "property": "plasma frequency and Fermi velocity", "method": {"name": "r²SCAN+rVV10", "program": "The DFT code and BoltzTraP2 26.3.1", "known_error": "In our tests on 28 metals, its plasma frequencies missed the measured ones by 13% in the median and were mostly too high, most of all in the magnets Fe and FeSn, at 1.7 and 2.6 times the measured."}, "notes": ["BoltzTraP2 interpolated the bands from 600 irreducible k-points. The sums over the Fermi surface are at 300 K, without spin–orbit coupling. The plasma frequency is Drude's, unscreened. All electrons are taken to have one mean free path λ, which isn't calculated. Correlations that make electrons heavier are left out."], "structure": {"cell": {"a": 9.535, "c": 6.56}, "sites": [["La", "3f", 0.257, 0, 0], ["La", "3g", 0.7426, 0, 0.5], ["La", "4h", "1/3", "2/3", 0.2478], ["Sb", "3f", 0.6167, 0, 0], ["Te", "3g", 0.3827, 0, 0.5]], "relaxed_in": "r²SCAN+rVV10", "starting_structure": "a calculated one from the Alexandria database"}, "values": {"plasma_frequency_eV": 2.66, "rms_fermi_velocity_1e5_m_per_s": 3.67, "resistivity_times_mean_free_path_1e-16_ohm_m2": 28.3, "lowest_plasma_frequency_eV": 2.1, "highest_plasma_frequency_eV": 3.52, "resistivity_times_mean_free_path_along_best_axis_1e-16_ohm_m2": 17.6, "resistivity_times_mean_free_path_along_worst_axis_1e-16_ohm_m2": 40.5}, "ground_state": {"method": "r²SCAN+rVV10", "program": "dft", "energy_above_hull_meV_per_atom": 31, "magnetic_order": "none"}, "notes_on_the_results": {"notes": ["The plasma frequency is 2.10 eV in the ab plane and 3.52 along c, with a root mean square of 2.66. On their own k-mesh, these sums have 0.65 states per eV and atom at the Fermi level.", "The resistivity times λ is 40.5 × 10⁻¹⁶ Ω m² in the ab plane and 17.6 along c, with a harmonic mean of 28.3."]}, "run_times": {"this_property": ["r²SCAN+rVV10 single point with band energies, 9 runs (16 atoms, 96 k-points): from 17 s (bands at 20 k-points) to 2.3 min (bands at 600 k-points) on 16 vCPUs (AMD EPYC), summing to 13 min.", "BoltzTraP2, band interpolation and Boltzmann transport, 5 runs (16 atoms): from 3 s (11 bands, 20 irreducible k-points) to 8 s (12 bands, 600 irreducible k-points) on 4 vCPUs (AMD EPYC), summing to 24 s.", "Together these used 3.4 vCPU-hours."]}}